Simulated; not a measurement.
{"film": "amorphous In₂O₃", "defect": "one added H", "method": "Plane-wave PAW DFT in VASP 6.6.1, with the potentials In_d, Ga_d_GW, Zn, O and H, at 450 eV, in a periodic amorphous cell of about 72 metal atoms, made self-consistent at the one k-point (¼, ¼, ¼). Each run begins with a rough one in PBEsol, which in a charged cell gives a BRMIX warning, as it starts from neutral atoms. Every run is a single point at a structure that r²SCAN relaxed in our DFT code, in a cell that a learned potential had quenched. A defect's structure is a minimum from a search about one site. It needn't be the lowest there, nor its charge the stable one. The cell has one defect for about 100 O, and a uniform background cancels any charge. Its O are matched to the perfect film's by the least movement, which also names any vacant site, and a distance from the defect is from the nearest of that site and its H. r²SCAN and LAK are meta-GGAs, and HSE06 is a screened hybrid. A quadrupole coupling, as NMR sees it, is C_Q = eQV_zz/h, where V_zz is the largest principal value in size of the electric field gradient at the nucleus, with the atoms at rest and no spin. η is that tensor's asymmetry, from 0 to 1, and near 1 the sign of C_Q means little. Q is 2.85783 for ²H, −25.58 for ¹⁷O, 772 for ¹¹⁵In, 107 for ⁷¹Ga and 122 for ⁶⁷Zn, in mb (Pyykkö, Mol. Phys. 116, 1328, 2018), the last good to 8%. The cores are frozen, so their polarisation is left out. The atoms described are any H, any hydroxyl's O, the nearest metal to any H on metal and, where electrons are trapped, the nearby metal or pair of metals whose spheres gain most s electrons in r²SCAN. Beside an H, those must also match the metals that hold the electrons in our DFT code. If that leaves no O or no metal, the most changed one is added, which is that within 4 Å whose 1s level the defect moves most, up or down. In, Ga and Zn count as bonded to O within 2.65, 2.35 and 2.5 Å, and to H within 2.45, 2.2 and 2.25, and H to O within 1.3.", "film's_making": "The film is modelled by 7 cubic, periodic and stoichiometric cells of 180 atoms, with no surface and no hydrogen of their own. A learned potential cooled each from a melt, at 30 K/ps from 1,900 to 700 K, at no pressure. Most compositions were cooled more slowly, but those like this one then tend to crystallise. 5 more of this film's cells were dropped for beginning to crystallise. r²SCAN relaxed the cells to zero pressure, though a cube keeps a shear stress of about 1 GPa, and aged them: it put a vacancy (neutral, and +2) or a proton at each O, or a hydride beside each metal atom, relaxed, undid that and relaxed again, and kept any form that was over 0.04 eV lower with no O–O or metal–metal bond. A wider search can still find lower ones. A sputtered or ALD film isn't made so, and its structure may differ.", "known_errors": "Against PySCF's r²SCAN with all electrons in 11 small molecules, the gradients at In, Ga and Zn were on average 10 to 12% too small with the usual potentials, and 2 to 4% with semicore ones, which free the next s and p shells. With either they were about 4% too small at O, and 3% too large at H. In four cells of amorphous InGaZnO₄, semicore potentials raised In's by 10%, Ga's by 9% and Zn's by 4%. No value here is corrected for that. In five defects' cells with the usual potentials, a cutoff of 600 eV or four k-points moved an element's in r²SCAN by under 1% on average. No larger cell was tried, and no second code has repeated a film.", "lab_check": "Against seven measured couplings of Zn, Ga and O in crystalline oxides and hydroxides, r²SCAN's median miss was 20%, which misses our bar of 15%, LAK's 20% and HSE06's 18%. r²SCAN's were 20 to 26% too small at three Ga, 43% at the one Zn, and up to 17% too large at three O. With semicore potentials, which we tried afterwards, its median miss was 18%. We found none at In or H, or in a film.", "series": "Quadrupole couplings: added H atoms in amorphous In₂O₃", "cell": {"name": "cell 5, site 125, from a search of the whole cell", "atoms_with_no_defect": "In72 O108", "side_Å": 13.43, "film's_density_g/cm³": 6.77}, "charge": "−1", "hydrogen_is": "a hydroxyl", "atoms_within_4_Å_of_the_defect_or_described_below,_by_their_numbers_in_this_cell,_xyz_in_Å": "H 180: 0.00 0.00 0.00; O 105: -0.41 -0.54 -0.74; O 158: 0.53 0.96 1.26; In 0: -1.72 1.14 -1.38; O 159: 1.55 -1.79 0.91; In 19: -0.48 -2.38 0.88; In 27: 1.23 -1.04 -2.18; In 59: 2.56 0.32 1.11; O 125: 0.03 2.51 -1.33; O 130: -2.31 1.55 0.63; O 147: 2.69 0.40 -1.02; In 10: -0.52 2.71 0.96; O 166: -1.00 -1.41 2.68; In 62: 0.07 0.34 3.20; In 61: 2.09 2.30 -1.91; O 77: 1.48 0.69 -3.36; O 80: 0.01 -3.69 -0.72; O 76: -2.50 -2.83 0.24; O 136: -0.59 -2.27 -3.08; O 167: 2.07 -0.38 3.28; O 104: -1.66 0.68 -3.50; In 46: 2.42 -3.10 -0.65", "about_this_form": ["Unlike most, this form came from a search of the whole cell, and its H lies within 3.5 Å of the site.", "In r²SCAN this form's highest filled level lies over the conduction edge or within 0.3 eV of it, so in a larger cell the band may take its electrons.", "Its H is bonded as at charge +1, and metals nearby trap the two further electrons. Except in Ga-rich films with no In, such forms nearly always lie over their site's form at +1 in HSE06, even with the Fermi level at the conduction edge.", "The film doesn't go back once this defect is undone, so its changes include a lasting rearrangement."], "nuclei": [{"nucleus": "²H of atom 180", "is": "a hydroxyl's H", "neighbours_(and_how_many_O_each_metal_has)": "nearest O at 1.004 and 1.67 Å; its O has In at 2.22 Å (6 O), In at 2.24 Å (4 O), In at 2.46 Å (6 O)", "C_Q_MHz": {"r²SCAN": 0.185, "LAK": 0.182, "HSE06": 0.186}, "η": {"r²SCAN": 0.06, "LAK": 0.06, "HSE06": 0.05}}, {"nucleus": "¹⁷O of atom 105", "is": "a hydroxyl's O", "neighbours_(and_how_many_O_each_metal_has)": "In at 2.22 Å (6 O), In at 2.24 Å (4 O), In at 2.46 Å (6 O); H at 1.004 Å", "from_the_defect_Å": 1.0, "in_the_perfect_film": "In at 2.08 Å (5 O), In at 2.17 Å (6 O), In at 2.20 Å (6 O), In at 2.58 Å (6 O)", "moved_from_there_Å": 0.47, "in_the_perfect_film_in_r²SCAN": {"C_Q_MHz": 4.55, "η": 0.4}, "C_Q_MHz": {"r²SCAN": -3.66, "LAK": -4.01, "HSE06": -3.64}, "η": {"r²SCAN": 0.23, "LAK": 0.14, "HSE06": 0.28}}, {"nucleus": "¹¹⁵In of atom 27", "is": "a metal with a share of the trapped electrons", "neighbours": "O at 2.11, 2.24, 2.36 and 2.37 Å; nearest metal In at 2.82 Å", "from_the_defect_Å": 2.71, "in_the_perfect_film": "O at 2.05, 2.08, 2.08, 2.29 and 2.30 Å; nearest metal In at 3.30 Å", "moved_from_there_Å": 0.43, "s_electrons_gained_in_r²SCAN": 0.13, "in_the_perfect_film_in_r²SCAN": {"C_Q_MHz": 257, "η": 0.2}, "C_Q_MHz": {"r²SCAN": -282, "LAK": -299, "HSE06": -301}, "η": {"r²SCAN": 0.32, "LAK": 0.31, "HSE06": 0.32}}, {"nucleus": "¹¹⁵In of atom 46", "is": "a metal with a share of the trapped electrons", "neighbours": "O at 2.15, 2.20, 2.22, 2.32 and 2.48 Å; nearest metal In at 2.82 Å", "from_the_defect_Å": 3.98, "in_the_perfect_film": "O at 2.05, 2.11, 2.14, 2.18 and 2.21 Å; nearest metal In at 3.23 Å", "moved_from_there_Å": 0.42, "s_electrons_gained_in_r²SCAN": 0.08, "in_the_perfect_film_in_r²SCAN": {"C_Q_MHz": 295, "η": 0.92}, "C_Q_MHz": {"r²SCAN": 296, "LAK": 301, "HSE06": 311}, "η": {"r²SCAN": 0.75, "LAK": 0.82, "HSE06": 0.76}}], "other_atoms_within_4_Å": {"columns": "the atom (and its neighbours), its distance from the defect in Å, C_Q in MHz in the perfect film in r²SCAN, the same here in r²SCAN, LAK and HSE06, and η here in r²SCAN", "rows": ["O 158 (In3) 1.67 5.34 3.48 3.21 3.71 0.63", "In 0 (6 O) 2.48 74 130 129 139 0.56", "O 159 (In4) 2.53 2.09 2.42 -2.31 -2.55 0.95", "In 19 (6 O) 2.58 -193 286 285 301 0.10", "In 59 (6 O) 2.81 138 -154 -154 -163 0.54", "O 125 (In4) 2.84 -3.21 -2.98 -2.90 -3.08 0.83", "O 130 (In3) 2.85 4.78 4.58 -4.16 4.96 0.95", "O 147 (In4) 2.91 -0.53 1.67 1.67 1.84 0.87", "In 10 (6 O) 2.92 -262 -258 -258 -271 0.20", "O 166 (In4) 3.19 1.67 1.23 1.11 1.30 0.70", "In 62 (5 O, was 6 O) 3.22 271 219 217 228 0.40", "In 61 (5 O) 3.64 209 -190 -188 -200 0.92", "O 77 (In4) 3.74 2.62 2.40 2.21 2.53 0.55", "O 80 (In4, was In3) 3.76 4.37 3.02 2.87 3.24 0.42", "O 76 (In4) 3.78 3.08 3.38 3.04 3.59 0.40", "O 136 (In4) 3.87 1.50 1.97 1.90 2.03 0.38", "O 167 (In4) 3.90 -3.07 2.80 2.63 2.97 0.33", "O 104 (In4) 3.93 1.89 1.58 1.44 1.73 0.53"]}, "run_times": ["r²SCAN ground state, with core levels and field gradients, in VASP, 2 runs (180 to 181 atoms): 574 to 911 s each on 16 vCPUs (AMD EPYC, Intel Xeon).", "LAK ground state, with core levels and field gradients, in VASP (181 atoms): 937 s on 16 vCPUs (AMD EPYC).", "HSE06 ground state, with core levels and field gradients, in VASP (181 atoms): 3,350 s on 16 vCPUs (AMD EPYC)."]}